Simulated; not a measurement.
{"formula": "Mg3BN3", "space_group": "P6_3/m", "property": "dielectric response", "method": {"name": "r²SCAN perturbation theory, at 0 K", "program": "dft", "known_error": "In our tests against measurements, in r²SCAN, electronic permittivities of main-group and closed-shell compounds were typically 4% too high (65 crystals), and static ones under 20 were 4% off (85, mostly measured at room temperature)."}, "notes": ["The indices and the reflectance, at normal incidence, hold well below the gap and above the vibrations, and the polarisability is by Clausius and Mossotti's relation. A single permittivity is a mean over directions, and the single index and the reflectance follow from the mean electronic permittivity. The principal indices are listed lowest first, and the birefringence is their spread.", "Tensors have x along a and y in the plane of a and b, and a Born tensor is that of the atom at its site's listed position, with a row for each direction of the field.", "The listed frequencies are harmonic, at Γ and transverse, with each degenerate set given once. Stability away from Γ wasn't calculated.", "The remaining notes are on the crystal's structure and ground state.", "The gap in r²SCAN is typically 20 to 30% too narrow, by our tests."], "caution": "Some of these results are doubtful; see the notes after them.", "structure": {"cell": {"a": 6.036, "c": 4.474}, "sites": [["Mg", "6h", 0.3537, 0.0777, 0.25], ["B", "2c", "1/3", "2/3", 0.25], ["N", "6h", 0.0981, 0.6915, 0.25]], "relaxed_in": "r²SCAN", "starting_structure": "a calculated one from the Alexandria database"}, "values": {"static_permittivity": 12.0, "electronic_permittivity": 4.76, "ionic_permittivity": 7.22, "refractive_index": 2.18, "principal_refractive_indices": [2.019, 2.259, 2.259], "birefringence": 0.241, "reflectance_below_the_gap": 0.138, "electronic_polarisability_Å3_per_formula_unit": 9.37, "static_permittivity_tensor": [[9.77, 0, 0], [0, 9.77, 0], [0, 0, 16.4]], "electronic_permittivity_tensor": [[5.11, 0, 0], [0, 5.11, 0], [0, 0, 4.07]], "born_charges_e": [{"site": "Mg", "mean": 1.95, "tensor": [[1.61, -0.43, 0], [-0.45, 2.08, 0], [0, 0, 2.15]]}, {"site": "B", "mean": 1.52, "tensor": [[2.52, 0.03, 0], [-0.03, 2.52, 0], [0, 0, -0.49]]}, {"site": "N", "mean": -2.45, "tensor": [[-3.28, -0.14, 0], [-0.09, -2.09, 0], [0, 0, -1.99]]}], "infrared_active_frequencies_cm-1": [278, 336, 484, 689, 712, 1002], "permittivity_that_each_adds": [4.08, 0.4, 1.85, 0.19, 0.04, 0.67], "other_optical_frequencies_cm-1": [234, 249, 280, 285, 304, 315, 340, 389, 391, 398, 439, 461, 496, 524, 561, 692, 723, 846, 852, 995], "highest_polar_longitudinal_frequency_cm-1": 1115}, "ground_state": {"method": "r²SCAN", "program": "dft", "energy_above_hull_meV_per_atom": 40, "magnetic_order": "none"}, "notes_on_the_results": {"notes": ["The k-mesh may be coarse for the vibrations. It wasn't refined further, since a small error in their forces would change the static permittivity by under 4%.", "Of the 7.22 that the ions add to the mean permittivity, 4.08 comes from the vibration at 278 cm⁻¹ (kinetic energy 46% N, 42% Mg and 12% B), 1.85 from that at 484 cm⁻¹ (52% Mg and 39% N) and 0.67 from that at 1002 cm⁻¹ (71% B and 28% N). The polar vibrations' mean frequency, weighted by what each adds and taken over inverse squares, is 333 cm⁻¹.", "The lowest optical vibration's kinetic energy is 99% Mg, and the highest one's 71% B and 28% N.", "The structure's symmetry forbids piezoelectricity.", "The remaining notes are on the crystal's structure and ground state.", "Another structure of this formula, a measured one (COD 1511235) in space group P6_3/mmc, lies 24 meV per atom below the crystal."]}, "run_times": {"this_property": ["r²SCAN DFPT Γ-point phonons, permittivity and Born charges with their ground state (14 atoms, 80 k-points, further k-points of its own for the field's response): 15 s on 16 vCPUs (Intel Xeon)."]}}